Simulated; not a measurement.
{"formula": "Rb3Ag2NiBr9", "space_group": "P-3m1", "property": "magnetic ground state among collinear orders", "method": {"name": "r²SCAN+U+rVV10 (U = 2.4 eV on Ni)", "program": "dft", "known_error": "On oxides and halides with a U in our tests, it told rightly whether a magnet has a net moment or is an antiferromagnet in 158 of 184, missed measured ordered moments by 0.3 μB on average, and gave an order to 10 of 11 that really have none. Its competing phases and elements may have used any of our builds. Put on one zero, their energies agreed within 0.13 meV per atom in nine of ten, but about one magnetic run in fifty ended in another state."}, "notes": ["The moments are spins alone, and a site's is that within a sphere whose radius is about 0.4 of its atom's shortest bond."], "caution": "Some of these results are doubtful; see the notes after them.", "structure": {"cell": {"a": 7.433, "c": 9.143}, "sites": [["Rb", "1a", 0, 0, 0], ["Rb", "2d", "1/3", "2/3", 0.3379], ["Ag", "2d", "1/3", "2/3", 0.8293], ["Ni", "1b", 0, 0, 0.5], ["Br", "3e", 0.5, 0, 0], ["Br", "6i", 0.1607, 0.8393, 0.6606]], "relaxed_in": "r²SCAN+U+rVV10 (U = 2.4 eV on Ni)", "starting_structure": "a calculated one from the Alexandria database"}, "values": {"magnetic_order": "antiferromagnetic", "kind_of_order_is_decided_in_this_method": true, "net_moment_μB_per_formula_unit": 0.0, "site_moments_μB": {"Ag": [0.07, -0.07], "Ni": [1.52, -1.52]}, "list_of_orders": [{"order": "the ground state's order (spins opposed in none of the Ni–Ni pairs at 7.43 Å and all at 9.14 Å)", "energy_meV_per_magnetic_atom": -33}, {"order": "spins opposed in 2/3 of the Ni–Ni pairs at 7.43 Å and none at 9.14 Å", "energy_meV_per_magnetic_atom": -11.6}, {"order": "parallel spins", "energy_meV_per_magnetic_atom": 0}, {"order": "spins opposed in 2/3 of the Ni–Ni pairs at 7.43 Å and all at 9.14 Å", "energy_meV_per_magnetic_atom": 4.7}]}, "ground_state": {"method": "r²SCAN+U+rVV10", "program": "dft", "energy_above_hull_meV_per_atom": 34}, "notes_on_the_results": {"notes": ["By their coarse meshes of k-points, the list's energies can be several meV off.", "Spins are parallel out to 7.43 Å, and opposed in all of the Ni–Ni pairs at 9.14 Å and in all at 11.78 Å. The spins form alternating (001) layers, 9.1 Å apart. With its spins parallel, the net moment is 1.25 μB per formula unit, which counts the spin outside the spheres too.", "This is the lowest state found from 11 collinear starts. The list's distances and energies, per Ni, are from rougher runs with fewer k-points, on the structure relaxed from parallel spins. With the full k-points, and relaxed only where that promised a gain, this state lies 29 meV per Ni below parallel spins. Relaxing this order promised next to no gain, so its structure is the one to which the parallel start relaxed. The list leaves out the state without moments, which lies at +825.", "The electrons with a U may settle in several states, and this is the lowest that a search found in this cell.", "The ground state's Fermi level lies about 0.5 eV below a gap of about 1.2 eV, with 4 holes between them for every 30 atoms.", "The crystal comes out as a metal with its U, which suits insulators: a U favours moments, and an order of charges or orbitals that would open a gap can be missed."]}}